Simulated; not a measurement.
{"formula": "MnPdCu2", "space_group": "P4/mmm", "property": "magnetocrystalline anisotropy and orbital moments", "method": {"name": "r²SCAN with spin–orbit coupling, in the projected form, by second variation, summed by tetrahedra", "program": "dft", "known_error": "On 20 ferromagnetic metals in our tests, given their measured structures and orders, it had the measured easy direction for 16 and the anisotropy constant within a factor of two for 10, but another order can reverse its sign. r²SCAN has no unique form for spins that can tilt. On 60 random magnets with small cells, in the DFT code but with smearing, older PAW data and coarser k-meshes, the spin–orbit part in its multicollinear form, which we trust less, differed from the projected form's by a median of 21%, and had the other sign for 6. In the projected form, second variation came within 10% of self-consistent runs for 56 of the 58 of those that had both."}, "notes": ["The anisotropy field is 2K/M, the magnetic hardness is √(K/μ₀M²), and the bound on the energy product is for a coercivity as large as that field.", "The anisotropy is for 0 K, and includes the dipolar energy. We haven't tested the orbital moments against measurements.", "The remaining notes are on the crystal's structure and ground state.", "r²SCAN can give a metal moments that are too large, or that the real one lacks, and can choose the wrong order."], "structure": {"cell": {"a": 3.755, "c": 3.75}, "sites": [["Mn", "1a", 0, 0, 0], ["Pd", "1c", 0.5, 0.5, 0], ["Cu", "2e", 0, 0.5, 0.5]], "relaxed_in": "r²SCAN", "starting_structure": "a calculated one from the Open Quantum Materials Database"}, "values": {"anisotropy_constant_MJ_per_m3": 0.19, "anisotropy_energy_meV_per_magnetic_atom": 0.064, "easy_axis": "c", "direction_is_clear_of_the_k_point_error": true, "anisotropy_field_T": 0.47, "magnetic_hardness_parameter": 0.47, "bound_on_the_energy_product_kJ_per_m3": 212, "spin_magnetisation_T": 1.04, "orbital_moments_μB": {"spins along c": {"Mn": 0.01, "Pd": 0.016, "Cu": 0.009}, "spins along a": {"Mn": 0.01, "Pd": 0.021, "Cu": 0.008}}}, "ground_state": {"method": "r²SCAN", "program": "dft", "energy_above_hull_meV_per_atom": 57, "magnetic_order": "ferromagnetic"}, "notes_on_the_results": {"notes": ["Spin–orbit coupling is added to the collinear state by second variation. In r²SCAN the spin moments within atomic spheres are Mn 4.12, Pd 0.23, Cu 0.13 μB.", "The easy axis is c. Spins at right angles to it, along a, cost 0.064 meV per magnetic atom more, so K = 0.193 MJ/m³, to within about 0.021 from the k-points and how they are summed.", "In meV per magnetic atom, the energy along a less that along c is made of +0.065 from spin–orbit coupling in second variation with smearing, +0.005 from removing the smearing and −0.006 from the dipolar fields between the atoms (without a sample's shape). Half the change in each element's spin–orbit energy is Mn +0.105, Pd −0.049, Cu +0.011. That splits what two elements cause together equally between them, and would add up to the first part if second order were exact.", "Orbital moments are means over a site's atoms, projected on orthogonalised (Löwdin) atomic orbitals, in second variation, and positive where parallel to the atom's spin.", "The dipolar part is summed over the spin density of the run without spin–orbit coupling. It leaves out each atom's field on itself, taking an atom to be all the points that lie nearest to it. With touching spheres as the atoms, it would be −0.007 meV per magnetic atom, in place of −0.006.", "In its projected form, r²SCAN sees the spin density only along the direction that is being tested, so a tilt of the spins away from that direction has no exchange field.", "The finest k-mesh has 5,488 points. The directions' energies are summed on it by tetrahedra, which have no smearing but converge more slowly with the k-mesh. The density, the spin and orbital moments and the elements' shares have a Gaussian smearing of 0.1 eV. The PAW data and the cutoff, of 528 eV, are the defaults of the DFT code."]}, "run_times": {"this_property": ["r²SCAN single point (4 atoms, 686 k-points, spin-polarised): 14 s on 4 vCPUs (Intel Xeon).", "NumPy and SciPy, dipolar sum over the spin density: 2 s on 4 vCPUs (Intel Xeon).", "r²SCAN single point with force-theorem magnetic anisotropy, continued from the converged state (4 atoms, 686 k-points, 5,488-point k-mesh for the non-self-consistent bands, spin-polarised): 88 s on 4 vCPUs (Intel Xeon).", "Together these used 6.9 vCPU-minutes."]}}